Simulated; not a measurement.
{"material": "Ag(001) on MoSi-ended Mo₃Si(001) (A15 structure)", "family": "metal films on silicides and a germanide", "design": {"metal": "Ag(001)", "substrate": "Mo3Si(001):MoSi"}, "interface": "Ag(001) on MoSi-ended Mo₃Si(001) (A15 structure)", "metal_structure": "fcc", "model": "A clean film on a clean face, at 0 K. It is strained to a common cell with at least six of its atoms to a layer, and never to a smaller one or a multiple of that, even where the two lattices match, so it usually meets the face at many different sites. The work of adhesion is the work to part them, or twice the metal's surface energy if that is less. The contact angle follows from it by the Young–Dupré equation.", "method": "r²SCAN+rVV10 with PAW at 450 eV, in the DFT code. The learned potential PET-MAD searched for the face's reconstruction and the film's placing, and DFT relaxed the lowest that it found, with the ceramic's lower half held and the film's outer layers rigid. There is no dipole correction. Each material's crystal and surface energy, and an insulator's band edges, were calculated once beforehand, and aren't among this design's timed runs.", "check_against_measurements": {"summary": "No measurement of wetting was found for these crystals, so the values are unchecked. On insulating oxides and halides, the same method's changes were 0.73 J/m² off, against 0.84 for predicting none.", "properties": {}}, "known_limit": "The work to part is the strained film's, while the metal's surface energy is the unstrained one. The contact angle, the cap on the work of adhesion and any interface energy therefore mix the two, and may be biased where the strain changes the film's area by over 5%, as it does in this cell. The size of that bias wasn't calculated.", "warnings": ["This face's ending names its highest atoms, or an ionic crystal's highest cation, which needn't make up its whole outer plane."], "work_of_adhesion_J_per_m2": 2.4, "work_to_part_J_per_m2": 2.4, "work_to_part_before_sides_relax_J_per_m2": 2.56, "work_to_part_by_PET_MAD_J_per_m2": 1.98, "given_back_as_sides_relax_J_per_m2": {"film": 0.09, "ceramic": 0.07}, "contact_angle_degrees": 31, "metal_surface_energy_J_per_m2": 1.29, "ceramic_surface_energy_mean_of_both_faces_J_per_m2": 3.13, "first_layer_above_highest_ceramic_atom_angstrom": 2.25, "first_layer_to_nearest_ceramic_atom": {"Ag–Mo": {"least_angstrom": 2.66, "mean_angstrom": 2.84, "film_atoms": 13, "film_atoms_near_the_least": 11, "near_means_within_angstrom": 0.35}, "Ag–Si": {"least_angstrom": 2.47, "mean_angstrom": 3.03, "film_atoms": 13, "film_atoms_near_the_least": 5, "near_means_within_angstrom": 0.35}}, "in_the_top_angstrom_of_a_cell_of_the_bare_face": "1 Si and 2 Mo", "area_angstrom2": 118.8, "film_principal_strains": [0.0489, 0.0489], "angle_as_laid_between_film_shortest_in_plane_bond_and_face_shortest_repeat_degrees": 29.7, "k_mesh": [3, 3, 1], "crystals": ["Mo₃Si is indexed in Pm-3n, with a = 4.874 Å, as DFT relaxed it. It started from the Crystallography Open Database's entry 1539541, which PET-MAD relaxed first."], "structure_relaxed_by_PET_MAD": {"cell_angstrom": [[4.874, 9.748, 0.0], [-9.748, 4.874, 0.0], [0.0, 0.0, 27.596]], "elements": ["Mo", "Mo", "Mo", "Mo", "Mo", "Mo", "Mo", "Mo", "Mo", "Mo", "Si", "Si", "Si", "Si", "Si", "Mo", "Mo", "Mo", "Mo", "Mo", "Mo", "Mo", "Mo", "Mo", "Mo", "Mo", "Mo", "Mo", "Mo", "Mo", "Si", "Si", "Si", "Si", "Si", "Mo", "Mo", "Mo", "Mo", "Mo", "Mo", "Mo", "Mo", "Mo", "Mo", "Mo", "Mo", "Mo", "Mo", "Mo", "Si", "Si", "Si", "Si", "Si", "Mo", "Mo", "Mo", "Mo", "Mo", "Mo", "Mo", "Mo", "Mo", "Mo", "Mo", "Mo", "Mo", "Mo", "Mo", "Si", "Si", "Si", "Si", "Si", "Mo", "Mo", "Mo", "Mo", "Mo", "Ag", "Ag", "Ag", "Ag", "Ag", "Ag", "Ag", "Ag", "Ag", "Ag", "Ag", "Ag", "Ag", "Ag", "Ag", "Ag", "Ag", "Ag", "Ag", "Ag", "Ag", "Ag", "Ag", "Ag", "Ag", "Ag", "Ag", "Ag", "Ag", "Ag", "Ag", "Ag", "Ag", "Ag", "Ag", "Ag", "Ag", "Ag", "Ag", "Ag", "Ag", "Ag", "Ag", "Ag", "Ag", "Ag", "Ag", "Ag", "Ag", "Ag", "Ag", "Ag"], "positions_angstrom": [[-3.617, 4.917, 13.845], [-3.62, 9.775, 13.772], [-8.53, 4.863, 13.734], [1.242, 4.781, 13.752], [1.221, 9.767, 13.774], [-1.215, 4.926, 13.728], [-1.23, 9.783, 13.738], [-6.132, 4.817, 13.759], [-6.116, 9.731, 13.822], [3.631, 9.732, 13.791], [-2.412, 2.456, 13.87], [-2.403, 7.359, 13.766], [-2.459, 12.194, 13.83], [-7.304, 7.249, 13.819], [2.404, 7.3, 13.85], [0.005, 12.201, 12.814], [-4.868, 7.31, 12.843], [-4.882, 12.177, 12.812], [-0.004, 2.426, 12.822], [0.014, 7.314, 12.837], [-2.434, 1.22, 11.431], [-2.434, 6.094, 11.421], [-2.439, 10.975, 11.411], [-7.304, 6.086, 11.407], [2.433, 6.09, 11.442], [-2.434, 3.655, 11.442], [-2.437, 8.533, 11.404], [-2.438, 13.398, 11.402], [-7.304, 8.52, 11.431], [2.433, 8.528, 11.429], [-4.857, 4.88, 11.463], [-4.881, 9.745, 11.459], [-0.009, -0.005, 11.438], [0.006, 4.871, 11.426], [0.003, 9.755, 11.436], [-4.868, 2.443, 10.325], [-4.87, 7.309, 10.337], [-4.88, 12.18, 10.324], [0.001, 2.431, 10.324], [0.004, 7.313, 10.329], [-3.656, 4.874, 9.016], [-3.656, 9.748, 9.016], [-8.53, 4.874, 9.016], [1.218, 4.874, 9.016], [1.218, 9.748, 9.016], [-1.218, 4.874, 9.016], [-1.218, 9.748, 9.016], [-6.093, 4.874, 9.016], [-6.093, 9.748, 9.016], [3.656, 9.748, 9.016], [-2.437, 2.437, 9.016], [-2.437, 7.311, 9.016], [-2.437, 12.185, 9.016], [-7.311, 7.311, 9.016], [2.437, 7.311, 9.016], [-0.0, 12.185, 7.788], [-4.874, 7.311, 7.788], [-4.874, 12.185, 7.788], [-0.0, 2.437, 7.788], [-0.0, 7.311, 7.788], [2.437, 10.961, 6.641], [-2.437, 6.087, 6.641], [-2.437, 10.961, 6.641], [-7.311, 6.087, 6.641], [2.437, 6.087, 6.641], [-2.437, 3.661, 6.641], [-2.437, 8.535, 6.641], [-7.311, 3.661, 6.641], [-7.311, 8.535, 6.641], [2.437, 8.535, 6.641], [-4.874, 4.874, 6.46], [-4.874, 9.748, 6.46], [4.874, 9.748, 6.46], [-0.0, 4.874, 6.46], [-0.0, 9.748, 6.46], [-4.873, 2.436, 5.5], [-4.873, 7.31, 5.5], [-4.873, 12.185, 5.5], [0.002, 2.436, 5.5], [0.002, 7.31, 5.5], [4.624, 18.249, 16.091], [0.522, 12.489, 15.781], [-1.974, 11.014, 16.184], [1.893, 16.699, 16.165], [-0.645, 15.35, 16.283], [-3.121, 13.758, 16.264], [-5.578, 12.272, 15.787], [0.354, 19.308, 16.355], [-2.234, 18.004, 16.187], [-4.804, 16.452, 15.857], [2.341, 10.063, 16.309], [-3.707, 20.629, 16.189], [3.376, 14.057, 16.318], [1.788, 7.973, 18.108], [2.87, 12.05, 18.151], [0.215, 10.588, 18.065], [4.006, 16.217, 18.107], [1.351, 14.64, 18.116], [-1.174, 13.14, 18.116], [-3.906, 11.723, 18.137], [2.524, 18.758, 18.12], [-0.146, 17.307, 18.193], [-2.796, 15.884, 18.091], [-5.311, 14.318, 18.022], [-1.667, 20.04, 18.112], [-4.27, 18.433, 18.097], [4.56, 18.259, 20.058], [0.81, 12.635, 20.058], [-1.814, 11.135, 20.058], [1.935, 16.759, 20.058], [-0.69, 15.259, 20.058], [-3.314, 13.76, 20.058], [-5.938, 12.26, 20.058], [0.435, 19.384, 20.058], [-2.189, 17.884, 20.058], [-4.814, 16.384, 20.058], [2.31, 10.01, 20.058], [-3.689, 20.508, 20.058], [3.435, 14.134, 20.058], [1.748, 7.948, 22.096], [2.872, 12.072, 22.096], [0.248, 10.573, 22.096], [3.997, 16.197, 22.096], [1.373, 14.697, 22.096], [-1.252, 13.197, 22.096], [-3.876, 11.698, 22.096], [2.497, 18.821, 22.096], [-0.127, 17.321, 22.096], [-2.752, 15.822, 22.096], [-5.376, 14.322, 22.096], [-1.627, 19.946, 22.096], [-4.251, 18.446, 22.096]]}, "structure_relaxed_by_DFT": {"cell_angstrom": [[4.874, 9.748, 0.0], [-9.748, 4.874, 0.0], [0.0, 0.0, 27.596]], "elements": ["Mo", "Mo", "Mo", "Mo", "Mo", "Mo", "Mo", "Mo", "Mo", "Mo", "Si", "Si", "Si", "Si", "Si", "Mo", "Mo", "Mo", "Mo", "Mo", "Mo", "Mo", "Mo", "Mo", "Mo", "Mo", "Mo", "Mo", "Mo", "Mo", "Si", "Si", "Si", "Si", "Si", "Mo", "Mo", "Mo", "Mo", "Mo", "Mo", "Mo", "Mo", "Mo", "Mo", "Mo", "Mo", "Mo", "Mo", "Mo", "Si", "Si", "Si", "Si", "Si", "Mo", "Mo", "Mo", "Mo", "Mo", "Mo", "Mo", "Mo", "Mo", "Mo", "Mo", "Mo", "Mo", "Mo", "Mo", "Si", "Si", "Si", "Si", "Si", "Mo", "Mo", "Mo", "Mo", "Mo", "Ag", "Ag", "Ag", "Ag", "Ag", "Ag", "Ag", "Ag", "Ag", "Ag", "Ag", "Ag", "Ag", "Ag", "Ag", "Ag", "Ag", "Ag", "Ag", "Ag", "Ag", "Ag", "Ag", "Ag", "Ag", "Ag", "Ag", "Ag", "Ag", "Ag", "Ag", "Ag", "Ag", "Ag", "Ag", "Ag", "Ag", "Ag", "Ag", "Ag", "Ag", "Ag", "Ag", "Ag", "Ag", "Ag", "Ag", "Ag", "Ag", "Ag", "Ag", "Ag"], "positions_angstrom": [[-3.624, 4.913, 13.847], [-3.618, 9.761, 13.757], [-8.541, 4.883, 13.713], [1.239, 4.805, 13.72], [1.21, 9.775, 13.765], [-1.19, 4.918, 13.698], [-1.22, 9.765, 13.709], [-6.134, 4.818, 13.749], [-6.098, 9.755, 13.814], [3.639, 9.743, 13.779], [-2.416, 2.464, 13.827], [-2.404, 7.344, 13.724], [-2.46, 12.192, 13.791], [-7.305, 7.265, 13.771], [2.407, 7.301, 13.804], [0.0, 12.194, 12.824], [-4.867, 7.306, 12.848], [-4.88, 12.186, 12.823], [-0.008, 2.43, 12.82], [0.019, 7.32, 12.833], [-2.435, 1.224, 11.427], [-2.434, 6.096, 11.409], [-2.439, 10.977, 11.403], [-7.302, 6.092, 11.402], [2.438, 6.094, 11.429], [-2.435, 3.654, 11.432], [-2.437, 8.53, 11.394], [-2.438, 13.397, 11.4], [-7.301, 8.522, 11.419], [2.433, 8.529, 11.427], [-4.854, 4.877, 11.456], [-4.88, 9.745, 11.446], [-0.012, -0.0, 11.418], [0.01, 4.875, 11.402], [0.007, 9.752, 11.415], [-4.87, 2.443, 10.335], [-4.872, 7.306, 10.348], [-4.879, 12.184, 10.334], [-0.001, 2.436, 10.33], [0.005, 7.312, 10.334], [-3.656, 4.874, 9.016], [-3.656, 9.748, 9.016], [-8.53, 4.874, 9.016], [1.218, 4.874, 9.016], [1.218, 9.748, 9.016], [-1.218, 4.874, 9.016], [-1.218, 9.748, 9.016], [-6.093, 4.874, 9.016], [-6.093, 9.748, 9.016], [3.656, 9.748, 9.016], [-2.437, 2.437, 9.016], [-2.437, 7.311, 9.016], [-2.437, 12.185, 9.016], [-7.311, 7.311, 9.016], [2.437, 7.311, 9.016], [-0.0, 12.185, 7.788], [-4.874, 7.311, 7.788], [-4.874, 12.185, 7.788], [-0.0, 2.437, 7.788], [-0.0, 7.311, 7.788], [2.437, 10.961, 6.641], [-2.437, 6.087, 6.641], [-2.437, 10.961, 6.641], [-7.311, 6.087, 6.641], [2.437, 6.087, 6.641], [-2.437, 3.661, 6.641], [-2.437, 8.535, 6.641], [-7.311, 3.661, 6.641], [-7.311, 8.535, 6.641], [2.437, 8.535, 6.641], [-4.874, 4.874, 6.46], [-4.874, 9.748, 6.46], [4.874, 9.748, 6.46], [-0.0, 4.874, 6.46], [-0.0, 9.748, 6.46], [-4.873, 2.436, 5.5], [-4.873, 7.31, 5.5], [-4.873, 12.185, 5.5], [0.002, 2.436, 5.5], [0.002, 7.31, 5.5], [4.617, 18.238, 16.038], [0.643, 12.534, 15.823], [-1.923, 11.04, 16.111], [1.892, 16.729, 16.103], [-0.615, 15.344, 16.24], [-3.125, 13.727, 16.196], [-5.711, 12.322, 15.837], [0.35, 19.355, 16.31], [-2.223, 17.988, 16.116], [-4.796, 16.385, 15.868], [2.355, 10.014, 16.264], [-3.72, 20.612, 16.149], [3.314, 14.031, 16.252], [1.778, 7.953, 18.043], [2.863, 12.035, 18.07], [0.222, 10.576, 17.982], [3.99, 16.203, 18.016], [1.352, 14.656, 18.05], [-1.176, 13.143, 18.03], [-3.892, 11.719, 18.052], [2.526, 18.771, 18.024], [-0.146, 17.323, 18.101], [-2.786, 15.876, 18.0], [-5.299, 14.317, 17.961], [-1.678, 20.024, 18.031], [-4.286, 18.424, 17.987], [4.56, 18.256, 19.92], [0.81, 12.632, 19.92], [-1.814, 11.132, 19.92], [1.935, 16.756, 19.92], [-0.689, 15.256, 19.92], [-3.314, 13.756, 19.92], [-5.938, 12.257, 19.92], [0.436, 19.38, 19.92], [-2.189, 17.881, 19.92], [-4.813, 16.381, 19.92], [2.31, 10.007, 19.92], [-3.689, 20.505, 19.92], [3.435, 14.131, 19.92], [1.748, 7.945, 21.958], [2.873, 12.069, 21.958], [0.248, 10.57, 21.958], [3.997, 16.194, 21.958], [1.373, 14.694, 21.958], [-1.252, 13.194, 21.958], [-3.876, 11.694, 21.958], [2.498, 18.818, 21.958], [-0.127, 17.318, 21.958], [-2.751, 15.819, 21.958], [-5.376, 14.319, 21.958], [-1.626, 19.943, 21.958], [-4.251, 18.443, 21.958]]}, "run_times": ["search of a film's placings with PET-MAD (132 atoms): 63 s on 16 vCPUs (AMD EPYC).", "r²SCAN+rVV10 relaxation of a slab, 5 runs (52 to 132 atoms): 57 to 292 s each on 16 vCPUs (AMD EPYC, Intel Xeon)."]}